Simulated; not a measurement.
{"title": "HBr splitting its H–Br bond, from starts over Ti and O, on fluorinated anatase TiO₂(001), with 4.7 terminal F per nm²", "sort": "an etchant's dissociation", "process": "chemical etching, by neutral molecules or atoms in a vacuum, with no ions, light or solvent", "equation": "the surface + HBr(g) → Br (on 1 Ti) + H (on 1 O), with the surface's Ti102–F109 formed", "notation": "A star marks an atom that is bound to the rest of the solid, a dot a dangling bond, and (g) one molecule or atom in the gas.", "surface": "fluorinated anatase TiO₂(001), with 4.7 terminal F per nm².", "molecules": ["HBr, hydrogen bromide"], "series": [{"series": "A molecule parts over two of the surface's atoms (the proton's relay: none; the surface: fluorinated anatase TiO₂(001), with 4.7 terminal F per nm²; the atoms to which its halves are drawn: Ti and O)", "what_changes": "the etchant", "here": "HBr"}, {"series": "A molecule parts over two of the surface's atoms (the etchant: HBr; the proton's relay: none; the atoms to which its halves are drawn: a cation and O)", "what_changes": "the surface and its site", "here": "fluorinated anatase TiO₂(001), with 4.7 terminal F per nm²; Ti and O"}], "method": {"slab": "The slab was cut from the bulk crystal, with 4 trilayers, of which the lowest 2 are held. In every third row of its Ti–O–Ti bridges each O was exchanged for two F, at places that were sought with the learned potential PET-MAD and ranked in r²SCAN+rVV10. Its back has the same ending, which is held too. For this record DFT relaxed all but the 57 held atoms of the slab's 114 (Ti₃₆O₆₆F₁₂), in a periodic cell of 11.33 by 11.33 Å at 90° (1.28 nm²) that is 25 Å high.", "dft": "Plane-wave PAW DFT, with a cutoff of 570 eV (around which the plane waves fade out), a 2×2 mesh of k-points shifted from Γ by 0.5 and 0.5 of a step, Gaussian smearing of 0.01 eV and a dipole correction. Each gas is one molecule in a box, at the same cutoff. Structures were converged on r²SCAN+rVV10's own forces, to 0.03 eV/Å unless a doubt says otherwise, by our optimiser, in which a learned potential only chooses the next point. Each energy is then a single point with a search for lower electronic states, magnetic ones included. The values in HSE06-D3(BJ), rev-vdW-DF2, RPBE and ωB97M-V are such single points on r²SCAN+rVV10's structures, and not those methods' own minima or saddles. RPBE has no dispersion term, so can put a state that dispersion binds, as it does a large adsorbed molecule, far too high.", "search": "Paths were searched with the potential PET-MAD (PET-MAD-S 1.6, learned from r²SCAN without spin), with D3(BJ) added. From 3 choices of reacting atoms it relaxed 112 poses with the bonds half made, tried to climb from 16 of them to saddles, and drove the bonds from 10 other starts, and found 10 paths, repeats included. 4 of the lowest paths were then tried in DFT. The record gives one that runs downhill from the gas if there is one, and otherwise the lowest, preferring those without side reactions. Each saddle has a negative curvature in DFT, and was followed down on both sides. A lower path, or another reaction altogether, may exist. Any barrier between the gas and the path's start wasn't searched for in DFT. Beside those counts, a second search from 40 new starts, with another learned potential, offered DFT two further paths. DFT also relaxed an adsorbed form that was built from a like step's. That gave the adsorbed complex.", "zero_point_terms": "They are harmonic, from the vibrations of 9 atoms at and around the reacting bonds, with all the others held.", "warnings": "The optimiser's points go through the program's interface for dynamics, which can warn of a trajectory's energy whenever the search jumps to an unrelated structure. A real change of electronic state at a given structure shows against its single point, and is then listed as a doubt."}, "known_errors": ["This sort of step hasn't been checked against measurements. Where 17 saddles from the same search were set against experiments, mostly for small molecules on silicon and metals, r²SCAN+rVV10's energy from the gas was off by 0.38 eV on average (70% of their mean size), and too low in 16.", "In a random 44 steps with a whole barrier, a harder search from another seed moved that by a mean 0.04 eV (3%), and lowered no highest saddle by over 0.05 eV, but in two it found only a barrier 0.3 or 0.5 eV (5 or 48%) higher. Of eight with a partial or stray path, it lowered one by 1.05 eV (75% of those barriers' mean). Of 11 with no barrier, it gave a saddle in one. ", "Energies are electronic ones, extrapolated to no smearing, with no zero-point, thermal or entropy terms and no spin–orbit coupling. They hold for this slab and coverage, and the slab's size wasn't varied for this case."], "doubts": ["Some of these results are doubtful; see the notes after them."], "reacting_bonds": {"mechanism_searched": "The molecule's Br is drawn towards Ti, but may end elsewhere. Its H is drawn towards O, but may end elsewhere.", "site_and_mechanism": "over two bonded atoms", "bonds_to_break": ["Br115–H116"], "pairs_that_the_search_drew_together": ["Ti97–Br115", "O108–H116"]}, "outcome": "One saddle was found on the path.", "values": [{"quantity": "barrier, for a later part of the step", "definition": "The energy of the saddle less that of the adsorbed complex. The path itself starts 0.21 eV above the latter, and no barrier between those two was calculated.", "eV": {"r²SCAN+rVV10": 0.35, "HSE06-D3(BJ)": 0.32, "rev-vdW-DF2": 0.31, "RPBE": 0.2, "ωB97M-V": 0.38}, "agreement": "The slab's 4 methods with dispersion span 0.07 eV, or 20% of r²SCAN+rVV10's value.", "zero_point_term_to_add_eV": {"r²SCAN+rVV10": -0.06}}, {"quantity": "saddle's energy from the gas, for a later part of the step", "definition": "The energy of the saddle less that of the reactants apart. It's negative where the saddle lies below the gas's level.", "eV": {"r²SCAN+rVV10": -0.11, "HSE06-D3(BJ)": 0.01, "rev-vdW-DF2": 0.01, "RPBE": 0.62, "ωB97M-V": 0.06}, "agreement": "The slab's 4 methods with dispersion disagree on the sign, and span 0.17 eV, or 155% of r²SCAN+rVV10's value. RPBE, without dispersion, has the opposite sign to r²SCAN+rVV10.", "zero_point_term_to_add_eV": {"r²SCAN+rVV10": -0.01}}, {"quantity": "reverse barrier, for a part of the step", "definition": "The energy of the saddle less that of the path's end.", "eV": {"r²SCAN+rVV10": 0.75, "HSE06-D3(BJ)": 0.76, "rev-vdW-DF2": 0.63, "RPBE": 0.58, "ωB97M-V": 0.8}, "agreement": "The slab's 4 methods with dispersion span 0.17 eV, or 23% of r²SCAN+rVV10's value.", "zero_point_term_to_add_eV": {"r²SCAN+rVV10": -0.13}}, {"quantity": "largest rise", "definition": "Each method's own largest rise from one state to a later one, between the reactants and the products, among the states that it calculated. In r²SCAN+rVV10 it's from the adsorbed complex to the saddle.", "eV": {"r²SCAN+rVV10": 0.35, "HSE06-D3(BJ)": 0.32, "rev-vdW-DF2": 0.31, "RPBE": 0.62, "ωB97M-V": 0.38}, "agreement": "The slab's 4 methods with dispersion span 0.07 eV, or 20% of r²SCAN+rVV10's value.", "zero_point_term_to_add_eV": {"r²SCAN+rVV10": -0.06}}, {"quantity": "adsorption energy", "definition": "The energy of the adsorbed complex less that of the reactants apart. It's negative where the gas binds, before it reacts. Only places near the reacting sites were searched.", "eV": {"r²SCAN+rVV10": -0.46, "HSE06-D3(BJ)": -0.31, "rev-vdW-DF2": -0.3, "RPBE": 0.42, "ωB97M-V": -0.32}, "agreement": "The slab's 4 methods with dispersion agree on the sign, and span 0.16 eV, or 35% of r²SCAN+rVV10's value. RPBE, without dispersion, has the opposite sign to r²SCAN+rVV10.", "zero_point_term_to_add_eV": {"r²SCAN+rVV10": 0.05}}, {"quantity": "reaction energy", "definition": "The energy of the path's end less that of the reactants apart. It's negative where the step releases energy. The product is the minimum in which this path ends, and may not be the lowest.", "eV": {"r²SCAN+rVV10": -0.85, "HSE06-D3(BJ)": -0.75, "rev-vdW-DF2": -0.62, "RPBE": 0.04, "ωB97M-V": -0.74}, "agreement": "The slab's 4 methods with dispersion agree on the sign, and span 0.23 eV, or 27% of r²SCAN+rVV10's value. RPBE, without dispersion, has the opposite sign to r²SCAN+rVV10.", "zero_point_term_to_add_eV": {"r²SCAN+rVV10": 0.12}}], "notes": ["A separate search over sites and conformers found no product of this equation alone that lies more than 0.05 eV below this path's."], "states": {"about": "All of these are r²SCAN+rVV10's, unless a key names another method. An atom's number is its place in the cell, and a bonded neighbour is any atom within about 1.3 times the sum of the covalent radii, which at a saddle can be a mere contact. Energies count from the surface before the step, with any arriving gas far away. An imaginary wavenumber is from DFT's curvature along a direction that the optimiser's model gave, so its size is a lower limit. Stiff vibrations are the harmonic ones above 1300 cm⁻¹, of the atoms around the reacting bonds alone. A slab's gap and edges are those of the whole thin slab at its k-points, surface states and underside included, so they aren't the material's own. Those points omit Γ, so they can overstate even the slab's gap, and serve only to compare states. Where a molecule has no bound empty level, its LUMO is a state of its box. The dipole is the whole cell's, and is positive where its positive end is on top.", "in_order": [{"state": "the surface before the step", "is": "a minimum", "bonded_neighbours_Å": {"Ti97": "F109 1.74, O108 1.79, O88 1.95, O89 1.95, O80 2.02", "O108": "Ti97 1.79, Ti95 1.82"}, "bader_charges_e": {"Ti97": 2.35, "O108": -1.08}, "gap_eV": {"r²SCAN+rVV10": 3.14, "HSE06-D3(BJ)": 4.29}, "band_edges_from_the_vacuum_eV": {"r²SCAN+rVV10": {"highest_filled": -8.92, "lowest_empty": -5.79}, "HSE06-D3(BJ)": {"highest_filled": -9.75, "lowest_empty": -5.46}}, "dipole_e_Å": -0.01}, {"state": "the arriving gas", "is": "a molecule of HBr", "lengths_Å": {"Br115–H116": 1.42}, "stiff_vibrations_per_cm": [2637], "bonded_neighbours_Å": {"Br115": "H116 1.42", "H116": "Br115 1.42"}, "bader_charges_e": {"Br115": -0.13, "H116": 0.13}, "homo_lumo_gap_eV": {"r²SCAN+rVV10": 6.8, "HSE06-D3(BJ)": 7.31}}, {"state": "the adsorbed complex", "is": "a minimum off the path, the lowest that was found with the gas whole, which may lie at another site", "energy_eV": -0.46, "lengths_Å": {"Br115–H116": 1.49, "Br115–Ti100": 2.71, "H116–F112": 1.56}, "stiff_vibrations_per_cm": [1856], "bonded_neighbours_Å": {"Ti100": "O106 1.85, O79 1.92, O89 1.94, O91 1.94, F111 1.97, Br115 2.71", "F112": "Ti99 1.84", "Br115": "H116 1.49, Ti100 2.71", "H116": "Br115 1.49"}, "bader_charges_e": {"Ti100": 2.35, "F112": -0.66, "Br115": -0.27, "H116": 0.36, "sum over the atoms from the gas": 0.09}, "gap_eV": {"r²SCAN+rVV10": 2.98, "HSE06-D3(BJ)": 4.1}, "dipole_e_Å": 0.29, "other_bonds_since_the_reactants": "Ti99–F111 and Ti100–Br115 formed"}, {"state": "the path's start", "is": "a minimum", "energy_eV": -0.25, "lengths_Å": {"Br115–H116": 1.42, "Ti97–Br115": 2.81, "O108–H116": 2.87}, "other_bonds_since_the_reactants": "Ti102–F109 formed"}, {"state": "the saddle", "is": "a saddle", "energy_eV": -0.11, "lengths_Å": {"Br115–H116": 1.5, "Ti97–Br115": 2.77, "O108–H116": 1.59}, "imaginary_wavenumber_per_cm": 276, "stiff_vibrations_per_cm": [1796], "bonded_neighbours_Å": {"Ti97": "F109 1.87, O80 1.89, O89 1.93, O88 1.93, O108 1.94, Br115 2.77", "O108": "Ti95 1.85, Ti97 1.94", "Br115": "H116 1.50, Ti97 2.77", "H116": "Br115 1.50"}, "bader_charges_e": {"Ti97": 2.36, "O108": -1.16, "Br115": -0.28, "H116": 0.31, "sum over the atoms from the gas": 0.04}, "gap_eV": {"r²SCAN+rVV10": 2.88, "HSE06-D3(BJ)": 3.87}, "dipole_e_Å": 0.18, "other_bonds_since_the_reactants": "Ti102–F109 formed"}, {"state": "the path's end", "is": "a minimum", "energy_eV": -0.85, "lengths_Å": {"Br115–H116": 2.44, "Ti97–Br115": 2.41, "O108–H116": 0.97}, "stiff_vibrations_per_cm": [3655], "bonded_neighbours_Å": {"Ti97": "F109 1.88, O89 1.93, O88 1.93, O80 2.04, O108 2.15, Br115 2.41", "O108": "H116 0.97, Ti95 1.94, Ti97 2.15", "Br115": "Ti97 2.41", "H116": "O108 0.97"}, "bader_charges_e": {"Ti97": 2.32, "O108": -1.25, "Br115": -0.48, "H116": 0.62, "sum over the atoms from the gas": 0.14}, "gap_eV": {"r²SCAN+rVV10": 2.43, "HSE06-D3(BJ)": 3.31}, "dipole_e_Å": 0.12, "other_bonds_since_the_reactants": "Ti102–F109 formed, and Ti97–O108 parted"}]}, "structures": {"about": "Positions in Å of the reacting groups and the atoms that hold them, with the vacuum along +z. The minima and saddles are r²SCAN+rVV10's. The slab is periodic in its plane, so two bonded atoms may be printed a cell apart.", "the path's start": "O80 11.32 9.52 12.65; O88 9.41 9.52 14.24; O89 13.23 9.52 14.24; Ti95 11.32 13.07 14.47; Ti97 11.32 9.57 14.55; O108 11.32 11.34 15.11; F109 11.32 7.65 14.66; Br115 11.32 8.93 17.28; H116 11.32 10.27 17.77", "the saddle": "O80 11.32 9.50 12.66; O88 9.41 9.53 14.24; O89 13.23 9.53 14.24; Ti95 11.32 13.08 14.48; Ti97 11.32 9.52 14.55; O108 11.32 11.36 15.16; F109 11.32 7.65 14.67; Br115 11.32 9.39 17.31; H116 11.32 10.72 16.61", "the path's end": "O80 11.32 9.47 12.66; O88 9.45 9.54 14.26; O89 13.19 9.53 14.26; Ti95 11.32 13.20 14.45; Ti97 11.32 9.37 14.70; O108 11.32 11.45 15.27; F109 11.32 7.50 14.48; Br115 11.32 9.05 17.09; H116 11.32 11.34 16.24"}, "notes_on_the_results": {"doubts": ["The spacing of the opened rows is this cell's, and the slab leaves out the real clean face's reconstruction.", "By the path's start F109 has already moved by over 1 Å, with Ti102–F109 formed. No saddle was located for that, and one may lie higher."]}, "run_times": ["search for the step's paths with the learned potential PET-MAD and D3(BJ) (116 atoms): 2,028 s on 16 vCPUs (AMD EPYC).", "starts for a second search with the learned potential PET-MAD and D3(BJ) (116 atoms): 325 s on 8 vCPUs (Intel Xeon).", "searches for saddles and their ends with a learned potential, and not DFT (116 atoms): 38 s on one shared H100.", "single points on a second search's paths with the learned potential PET-MAD and D3(BJ) (116 atoms): 190 s on 4 vCPUs (AMD EPYC).", "r²SCAN+rVV10 relaxation, with the learned potential PET-MAD choosing the steps, 8 runs (114 to 116 atoms): 91 to 455 s each on 16 vCPUs (AMD EPYC, AMD EPYC 9755, Intel Xeon).", "r²SCAN+rVV10 single point, with a search for lower electronic states, 11 runs (114 to 116 atoms): 216 to 1,265 s each on 16 vCPUs (AMD EPYC, AMD EPYC 9755, Intel Xeon).", "r²SCAN+rVV10 relaxation of a molecule in the DFT code, with the learned potential PET-MAD choosing the steps (2 atoms): 16 s on 8 vCPUs (AMD EPYC).", "r²SCAN+rVV10 single point of a molecule in the DFT code, with a search for lower electronic states (2 atoms): 19 s on 8 vCPUs (AMD EPYC).", "r²SCAN+rVV10 search for saddles and their ends in the DFT code, with the learned potential PET-MAD choosing the steps (116 atoms): 1,387 s on 16 vCPUs (AMD EPYC).", "search for the lowest product with the learned potential PET-MAD and D3(BJ) (116 atoms): 626 s on 16 vCPUs (AMD EPYC).", "rev-vdW-DF2 single point of a molecule in the DFT code, with a search for lower electronic states (2 atoms): 18 s on 8 vCPUs (AMD EPYC).", "RPBE single point of a molecule in the DFT code, with a search for lower electronic states (2 atoms): 8 s on 8 vCPUs (AMD EPYC).", "HSE06-D3(BJ) single point of a molecule in the DFT code, with a search for lower electronic states (2 atoms): 16 s on 8 vCPUs (AMD EPYC).", "ωB97M-V single point of a molecule in the DFT code, with a search for lower electronic states (2 atoms): 47 s on 8 vCPUs (AMD EPYC).", "rev-vdW-DF2 single point, with a search for lower electronic states (114 atoms): 136 s on 16 vCPUs (AMD EPYC).", "RPBE single point, with a search for lower electronic states (114 atoms): 120 s on 16 vCPUs (AMD EPYC).", "HSE06-D3(BJ) single point, with a search for lower electronic states (114 atoms): 1,104 s on 16 vCPUs (AMD EPYC).", "a run of the DFT code that needed more memory (114 atoms): 1,428 s on 16 vCPUs (Intel Xeon 6975P-C).", "ωB97M-V single point, with a search for lower electronic states (114 atoms): 3,265 s on 32 vCPUs (Intel Xeon).", "rev-vdW-DF2 single points on 3 structures in the DFT code, with a search for lower electronic states (116 atoms): 753 s on 16 vCPUs (AMD EPYC 9755).", "RPBE single points on 3 structures in the DFT code, with a search for lower electronic states (116 atoms): 682 s on 16 vCPUs (AMD EPYC 9755).", "HSE06-D3(BJ) single points on 3 structures in the DFT code, with a search for lower electronic states (116 atoms): 100 s on one H100.", "ωB97M-V single points on 3 structures in the DFT code, with a search for lower electronic states (116 atoms): 305 s on one H100.", "r²SCAN+rVV10 force constants by finite differences in the DFT code, 4 runs (114 to 116 atoms): 975 to 4,439 s each on 16 vCPUs (AMD EPYC, AMD EPYC 9755, Intel Xeon).", "r²SCAN+rVV10 force constants by finite differences in the DFT code (2 atoms): 28 s on 8 vCPUs (AMD EPYC)."]}